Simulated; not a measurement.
{"formula": "Au4In3Sn", "space_group": "I4/mmm", "property": "electric field gradients and quadrupole couplings", "method": {"name": "r²SCAN", "program": "dft", "known_error": "These runs use's own PAW data, which differ from the ground state's."}, "notes": ["The gradients are for atoms at rest. Vzz is the tensor's principal value of largest size. A coupling is the size of eQVzz/h, for the isotope's tabulated quadrupole moment Q (Stone, IAEA, INDC(NDS)-0833, 2021). A site's number counts its element's sites in the structure's order.", "Spin–orbit coupling is left out, which can move the gradients at and beside Au, In and Sn. In our tests it moved some heavy elements' by next to nothing, and Bi's in Bi₂Se₃ by over half."], "caution": "Some of these results are doubtful; see the notes after them.", "structure": {"cell": {"a": 5.697, "c": 11.321}, "sites": [["Au", "4c", 0, 0.5, 0], ["Au", "4e", 0, 0, 0.2499], ["In", "2a", 0, 0, 0], ["In", "4d", 0, 0.5, 0.25], ["Sn", "2b", 0, 0, 0.5]], "relaxed_in": "r²SCAN", "starting_structure": "a calculated one from the Alexandria database"}, "values": {"sites": {"Au1": {"Vzz_1e21_V_per_m2": -4.35, "asymmetry": 0.62, "Vzz_axis": "at right angles to c (towards a neighbouring Sn)", "isotope": "197Au", "quadrupole_coupling_size_MHz": 57.5, "highest_NQR_line_MHz": 30.6}, "Au2": {"Vzz_1e21_V_per_m2": -3.65, "asymmetry": 0.0, "Vzz_axis": "along c (along its bonds to In and Sn)", "isotope": "197Au", "quadrupole_coupling_size_MHz": 48.2, "highest_NQR_line_MHz": 24.1}, "In1": {"Vzz_1e21_V_per_m2": -3.07, "asymmetry": 0.0, "isotope": "115In", "quadrupole_coupling_size_MHz": 57.2, "highest_NQR_line_MHz": 9.54}, "In2": {"Vzz_1e21_V_per_m2": -0.69, "asymmetry": 0.0, "isotope": "115In", "quadrupole_coupling_size_MHz": 13.0, "highest_NQR_line_MHz": 2.16}, "Sn": {"Vzz_1e21_V_per_m2": null}}}, "ground_state": {"method": "r²SCAN", "program": "dft", "energy_above_hull_meV_per_atom": 64, "magnetic_order": "none"}, "notes_on_the_results": {"notes": ["In 10²¹ V/m², Vzz comes out as −0.79 (asymmetry 0.00) at Sn. That isn't given as a value, since it changes much with the k-points.", "At Au1, a coarser mesh of k-points changes the gradient by 12%.", "At Au2, a coarser mesh of k-points changes the gradient by 16%.", "By Löwdin's projections in the DFT code, Au1's d orbitals hold 9.65 electrons, and dxy + dx²−y² − (dxz + dyz)/2 − dz² is +0.02, with z along the axis of Vzz; Au2's d orbitals hold 9.65 electrons, and dxy + dx²−y² − (dxz + dyz)/2 − dz² is +0.02, with z along the axis of Vzz. These counts move charge from anions to cations, so they compare only between sites with like neighbours, and to about 0.03 electron. A positive imbalance makes Vzz more positive, but uneven p orbitals, which aren't counted, often outweigh it.", "The gradient at Au1 and Au2 is less sure than the known error says. Those of linear gold(I) were 11 to 38% too small, and those of square-planar gold(III) up to 1.9 mm/s off, most of all where the measured one is near zero.", "At In1 and In2, a coarser mesh of k-points may change the gradient by up to a quarter, or by 0.04 × 10²¹ V/m² where it is small.", "The remaining notes are on the crystal's structure and ground state.", "Another structure of this formula, one from the Materials Project in space group Pmm2, lies 42 meV per atom below the crystal."]}, "run_times": {"this_property": ["r²SCAN single point with electric field gradients (8 atoms, 2,000 k-points): 42 s on 4 vCPUs (Intel Xeon).", "r²SCAN single point with electric field gradients on a coarser k-mesh as a check (8 atoms, 1,024 k-points): 31 s on 4 vCPUs (Intel Xeon).", "r²SCAN single point (8 atoms, 432 k-points): 36 s on 4 vCPUs (Intel Xeon).", "Together these used 7.3 vCPU-minutes."]}}